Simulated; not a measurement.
{"formula": "MgNbFe4", "space_group": "F-43m", "property": "plasma frequency and Fermi velocity", "method": {"name": "r²SCAN", "program": "The DFT code and BoltzTraP2 26.3.1", "known_error": "In our tests on 28 metals, its plasma frequencies missed the measured ones by 13% in the median and were mostly too high, most of all in the magnets Fe and FeSn, at 1.7 and 2.6 times the measured."}, "notes": ["BoltzTraP2 interpolated the bands from 104 irreducible k-points. The sums over the Fermi surface are at 300 K, without spin–orbit coupling. The plasma frequency is Drude's, unscreened. All electrons are taken to have one mean free path λ, which isn't calculated. Correlations that make electrons heavier are left out.", "These are the figures of the magnetic order that is given, and can change much with that order.", "The remaining notes are on the crystal's structure and ground state.", "r²SCAN puts the magnetic metals Cr, Fe and Co too low in energy beside many of their compounds, so one that has been made can seem unstable, most of all where that element is among its competing phases.", "r²SCAN can give a metal moments that are too large, or that the real one lacks, and can choose the wrong order."], "values": {"plasma_frequency_eV": 3.05, "rms_fermi_velocity_1e5_m_per_s": 3.92, "resistivity_times_mean_free_path_1e-16_ohm_m2": 22.3, "spin_polarisation_of_current_percent": 40}, "structure": {"cell": {"a": 6.869}, "sites": [["Mg", "4a", 0, 0, 0], ["Nb", "4c", 0.25, 0.25, 0.25], ["Fe", "16e", 0.6258, 0.6258, 0.6258]], "relaxed_in": "r²SCAN", "starting_structure": "a calculated one from the Open Quantum Materials Database"}, "ground_state": {"method": "r²SCAN", "program": "dft", "energy_above_hull_meV_per_atom": 41, "magnetic_order": "ferrimagnetic"}, "notes_on_the_results": {"notes": ["The mean plasma frequency is 2.55 eV for the majority spin and 1.67 eV for the minority spin, which add in squares. In these sums the two spins have 0.23 and 0.08 states per eV and atom, with root-mean-square velocities of 3.83 and 4.14 × 10⁵ m/s. With one relaxation time, the current's spin polarisation is 40%, in favour of the majority spin."]}, "run_times": {"this_property": ["r²SCAN single point with band energies, 2 runs (6 atoms, 10×10×10 k-mesh, spin-polarised): 17 s (bands at 45 k-points) and 22 s (bands at 104 k-points) on 4 vCPUs (AMD EPYC).", "r²SCAN single point with band energies (6 atoms, 10×10×10 k-mesh, bands at 320 k-points, spin-polarised): 30 s on 16 vCPUs (Intel Xeon).", "BoltzTraP2, band interpolation and Boltzmann transport, 2 runs (6 atoms, 13 bands): 10 s (45 irreducible k-points) and 10 s (104 irreducible k-points) on 4 vCPUs (AMD EPYC).", "Together these used 12 vCPU-minutes."]}}